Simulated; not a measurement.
{"title": "Co-reactant's ligand exchange, on α-cristobalite SiO₂(101) with 4.9 single silanols per nm²: first Mn(EtCp)₂ binds at O–H and loses EtCp as EtCpH; and in this step H₂O replaces the grafted group's EtCp with OH, releasing EtCpH", "sort": "co-reactant's ligand exchange", "process": "Steps of this sort occur in a co-reactant's half-cycle of atomic layer deposition. These molecules and this surface are one of many combinations that were calculated for comparison, and need not be a working process.", "equation": "O–Mn(EtCp)* + H₂O → O–Mn(OH)* + EtCpH", "notation": "A star marks what is bound to the surface. The atoms before a grafted atom count the surface's hydrogens that its ligands have taken, and it may be bonded to more. EtCp is ethylcyclopentadienyl.", "surface": "α-cristobalite SiO₂(101) with 4.9 single silanols per nm², carrying the product of O–H* + Mn(EtCp)₂ → O–Mn(EtCp)* + EtCpH. Its Mn atom is bonded to one O and one OH of the face's own", "molecules": ["Mn(EtCp)₂, bis(ethylcyclopentadienyl)manganese", "H₂O, water", "EtCpH, 1-ethylcyclopentadiene"], "series": [{"series": "on α-cristobalite SiO₂(101) with 4.9 single silanols per nm²: first M(EtCp)₂ binds at O–H and loses EtCp as EtCpH; and in this step H₂O replaces the grafted group's EtCp with OH, releasing EtCpH", "what_changes": "the central atom M", "here": "Mn"}, {"series": "on α-cristobalite SiO₂(101) with 4.9 single silanols per nm²: first MnL₂ binds at O–H and loses L as HL; and in this step H₂O replaces the grafted group's L with OH, releasing HL", "what_changes": "the ligand L", "here": "EtCp"}, {"series": "on α-cristobalite SiO₂(101) with 4.9 single silanols per nm²: first Mn(EtCp)₂ binds at O–H and loses EtCp as EtCpH; and in this step HY replaces the grafted group's EtCp with Y, releasing EtCpH", "what_changes": "the molecule HY", "here": "H₂O"}, {"series": "on α-cristobalite SiO₂(101) with 4.9 single silanols per nm²: first Mn(EtCp)₂ binds at O–H and loses EtCp as EtCpH; and in this step H₂O replaces the grafted group's EtCp with OH, releasing EtCpH, with or without a helper, whose own adsorption counts in energies from the gas", "what_changes": "the helping molecule", "here": "none"}], "method": {"slab": "The slab was cut from the bulk crystal, with two sheets of tetrahedra. Its lowest layers are held at the bulk's places, and their cut bonds are capped with H. Its top was annealed with the learned potential PET-MAD-S 1.6, and r²SCAN+rVV10 then chose among several forms. The cell has r²SCAN+rVV10's own lattice constants. For this record DFT relaxed all but the 40 held atoms of the slab's 128 (MnSi₃₂C₇H₂₄O₆₄), in a periodic cell of 12.86 by 12.86 Å at 99° (1.63 nm²) that is 25 Å high.", "dft": "Plane-wave PAW DFT in our DFT code, with a cutoff of 540 eV (around which the plane waves fade out), the Γ point alone, Gaussian smearing of 0.01 eV and a dipole correction. Each gas is one molecule in a box, at the same cutoff. Structures were converged on r²SCAN+rVV10's own forces, to 0.03 eV/Å unless a doubt says otherwise, by our optimiser, in which a learned potential only chooses the next point. Each energy is then a single point with a search for lower electronic states, magnetic ones included. The values in HSE06-D3(BJ), rev-vdW-DF2, RPBE and ωB97M-V are such single points on r²SCAN+rVV10's structures, and not those methods' own minima or saddles. RPBE has no dispersion term, so can put a state that dispersion binds, as it does a large adsorbed molecule, far too high.", "search": "Paths were searched with the potential PET-MAD (PET-MAD-S 1.6, learned from r²SCAN without spin), with D3(BJ) added. From 5 choices of reacting atoms it relaxed 209 poses with the bonds half made, tried to climb from 24 of them to saddles, and drove the bonds from 20 other starts, and found 26 paths, repeats included. The choices were of these sorts: at the grafted Mn, with the molecule's hydrogen going straight to the EtCp; at the grafted Mn, with the molecule's proton passed on by an OH bonded to one Mn and one Si; at the grafted Mn, with the molecule's proton passed on by an OH bonded to one Si. A second learned potential made 136 further searches for saddles and relaxed 200 poses of the adsorbed gas. The path that is given began as the second potential's proposal. 8 of the lowest paths were then tried in DFT. The record gives one that runs downhill from the gas if there is one, and otherwise the lowest, preferring those without side reactions. Each saddle has a negative curvature in DFT, and was followed down on both sides. A lower path, or another reaction altogether, may exist. Any barrier between the gas and the path's start wasn't searched for in DFT.", "zero_point_terms": "They are harmonic, from the vibrations of 17 atoms at and around the reacting bonds, with all the others held. Each is for r²SCAN+rVV10's own states, and needn't suit a method whose value is between others. None is given for a value whose free molecule isn't wholly among those atoms.", "warnings": "The optimiser's points go through the program's interface for dynamics, which can warn of a trajectory's energy whenever the search jumps to an unrelated structure. A real change of electronic state at a given structure shows against its single point, and is then listed as a doubt."}, "known_errors": ["This sort of step missed our check against measurements. Against 4 measured apparent activation energies, of silanes with silica's OH and of water with Al–CH₃, with zero-point terms added, r²SCAN+rVV10 was off by 0.27 eV on average (31% of their mean size), and too low in 2. On the same structures the error was 0.26 eV (30%) in HSE06-D3(BJ), 0.28 eV (33%) in rev-vdW-DF2, 0.48 eV (56%) in RPBE. Of 5 differences over 0.3 eV between those cases, r²SCAN+rVV10 had the right sign in 3, and was off by 0.45 eV (55%) on average. One reference was measured in supercritical CO₂, and one is our slope through two measured rates. No barrier of a metal precursor, or on a nitride, was checked. As a rough test of energies, one molecule's ligand exchanges in r²SCAN+rVV10 released this share of a whole cycle's measured heat, which includes the film's condensation: 72% for Al₂O₃.", "In 97 random steps of this kind, searched with one potential, a second search with twice the tries found a path more than 0.1 eV lower, or one with no barrier, in 16, where barriers averaged 0.9 eV. Three slower ones hadn't ended, and neither search can find a mechanism that wasn't among its routes.", "On our structures, mostly of non-metals, VASP's single points repeated 133 of r²SCAN+rVV10's barriers to 0.008 eV on average (1% of their mean size), and 159 reaction energies to 0.012 eV (1%). A finer k-mesh moved such values by under 0.01 eV on average (under 1%), and by 0.17 eV at most.", "Energies are electronic ones, extrapolated to no smearing, with no zero-point, thermal or entropy terms and no spin–orbit coupling. They hold for this slab and coverage, and the slab's size wasn't varied for this case."], "reacting_bonds": {"site_and_mechanism": "at the grafted Mn, with the molecule's hydrogen going straight to the EtCp", "bonds_to_form": ["H130–C113", "Mn112–O129"], "bonds_to_break": ["O129–H130"], "bonds_free_to_break_or_stay": ["Mn112–C113", "Mn112–C114", "Mn112–C117", "Mn112–C118", "Mn112–C119"]}, "outcome": "One saddle was found on the path. The path's largest rise is from the adsorbed complex to the products apart.", "values": [{"quantity": "barrier", "definition": "The energy of the saddle less that of the adsorbed complex. The path itself starts 0.23 eV above the latter, and no barrier between those two was calculated.", "eV": {"r²SCAN+rVV10": 0.65, "HSE06-D3(BJ)": 0.7, "rev-vdW-DF2": 0.59, "RPBE": 0.36, "ωB97M-V": 0.92}, "agreement": "The slab's 4 methods with dispersion span 0.33 eV, or 51% of r²SCAN+rVV10's value.", "zero_point_term_to_add_eV": {"r²SCAN+rVV10": -0.12}}, {"quantity": "saddle's energy from the gas", "definition": "The energy of the saddle less that of the reactants apart. It's negative where the saddle lies below the gas's level.", "eV": {"r²SCAN+rVV10": -0.14, "HSE06-D3(BJ)": -0.02, "rev-vdW-DF2": -0.05, "RPBE": 0.17, "ωB97M-V": 0.12}, "agreement": "The slab's 4 methods with dispersion disagree on the sign, and span 0.26 eV, or 186% of r²SCAN+rVV10's value. RPBE, without dispersion, has the opposite sign to r²SCAN+rVV10.", "zero_point_term_to_add_eV": {"r²SCAN+rVV10": -0.03}}, {"quantity": "reverse barrier", "definition": "The energy of the saddle less that of the path's end.", "eV": {"r²SCAN+rVV10": 0.56, "HSE06-D3(BJ)": 0.58, "rev-vdW-DF2": 0.57, "RPBE": 0.57, "ωB97M-V": 0.74}, "agreement": "The slab's 4 methods with dispersion span 0.18 eV, or 32% of r²SCAN+rVV10's value.", "zero_point_term_to_add_eV": {"r²SCAN+rVV10": -0.12}}, {"quantity": "largest rise", "definition": "Each method's own largest rise from one state to a later one, between the reactants and the products, among the states that it calculated. In r²SCAN+rVV10 it's from the adsorbed complex to the products apart.", "eV": {"r²SCAN+rVV10": 0.89, "HSE06-D3(BJ)": 0.91, "rev-vdW-DF2": 0.7, "RPBE": 0.36, "ωB97M-V": 1.0}, "agreement": "The slab's 4 methods with dispersion span 0.30 eV, or 34% of r²SCAN+rVV10's value."}, {"quantity": "adsorption energy", "definition": "The energy of the adsorbed complex less that of the reactants apart. It's negative where the gas binds, before it reacts. Only places near the reacting sites were searched.", "eV": {"r²SCAN+rVV10": -0.79, "HSE06-D3(BJ)": -0.72, "rev-vdW-DF2": -0.64, "RPBE": -0.19, "ωB97M-V": -0.8}, "agreement": "The slab's 4 methods with dispersion agree on the sign, and span 0.16 eV, or 20% of r²SCAN+rVV10's value. RPBE, without dispersion, has the same sign as r²SCAN+rVV10.", "zero_point_term_to_add_eV": {"r²SCAN+rVV10": 0.09}}, {"quantity": "reaction energy", "definition": "The energy of the products apart less that of the reactants apart. It's negative where the step releases energy. The surface after was relaxed from this path's end, and may not be in its lowest form.", "eV": {"r²SCAN+rVV10": 0.1, "HSE06-D3(BJ)": 0.19, "rev-vdW-DF2": 0.06, "RPBE": -0.37, "ωB97M-V": 0.2}, "agreement": "The slab's 4 methods with dispersion agree on the sign, and span 0.14 eV. RPBE, without dispersion, has the opposite sign to r²SCAN+rVV10."}, {"quantity": "reaction energy before anything leaves", "definition": "The energy of the path's end less that of the reactants apart.", "eV": {"r²SCAN+rVV10": -0.7, "HSE06-D3(BJ)": -0.6, "rev-vdW-DF2": -0.62, "RPBE": -0.4, "ωB97M-V": -0.63}, "agreement": "The slab's 4 methods with dispersion agree on the sign, and span 0.10 eV, or 14% of r²SCAN+rVV10's value. RPBE, without dispersion, has the same sign as r²SCAN+rVV10.", "zero_point_term_to_add_eV": {"r²SCAN+rVV10": 0.09}}, {"quantity": "desorption energy of what leaves", "definition": "The energy of the products apart less that of the path's end. It includes the surface's relaxation afterwards, and no barrier to it was searched for.", "eV": {"r²SCAN+rVV10": 0.8, "HSE06-D3(BJ)": 0.79, "rev-vdW-DF2": 0.68, "RPBE": 0.03, "ωB97M-V": 0.83}, "agreement": "The slab's 4 methods with dispersion agree on the sign, and span 0.15 eV, or 19% of r²SCAN+rVV10's value."}], "rate_constants": {"about": "log₁₀ of rates in s⁻¹ over one saddle at one site, by harmonic transition-state theory. Each takes its method's energies, and r²SCAN+rVV10's quantum vibrations of the atoms that the zero-point terms cover, with those under 50 cm⁻¹ raised to that. The spread is that of the methods with dispersion. It isn't the whole error, since tunnelling, other paths, anharmonic motion and the other atoms' entropy are left out. None is given where a barrier is too low for the theory, or from a molecule that the method binds by under 3kT. They haven't been checked against measurements, and aren't rates of growth or etching.", "tables": [{"of": "From the gas over the saddle. It's for a free site and an ideal gas at 1 Torr, and holds while adsorbed molecules mostly desorb again. None is given where they would mostly fill the site. The products lie above this saddle, so the whole step can be far slower.", "rates": [{"celsius": 100, "log10_per_second": {"r²SCAN+rVV10": 4.4, "HSE06-D3(BJ)": 2.7, "rev-vdW-DF2": 3.1, "RPBE": 0.2, "ωB97M-V": 0.9}, "spread_in_decades": 3.5}, {"celsius": 200, "log10_per_second": {"r²SCAN+rVV10": 3.8, "HSE06-D3(BJ)": 2.5, "rev-vdW-DF2": 2.8, "RPBE": 0.5, "ωB97M-V": 1.0}, "spread_in_decades": 2.8}, {"celsius": 300, "log10_per_second": {"r²SCAN+rVV10": 3.5, "HSE06-D3(BJ)": 2.4, "rev-vdW-DF2": 2.6, "RPBE": 0.7, "ωB97M-V": 1.2}, "spread_in_decades": 2.3}, {"celsius": 400, "log10_per_second": {"r²SCAN+rVV10": 3.2, "HSE06-D3(BJ)": 2.3, "rev-vdW-DF2": 2.5, "RPBE": 0.9, "ωB97M-V": 1.3}, "spread_in_decades": 1.9}]}, {"of": "From the adsorbed complex over the saddle. The molecule can desorb instead, so this doesn't rank gases by how readily they react. The products lie above this saddle, so the whole step can be far slower.", "rates": [{"celsius": 100, "log10_per_second": {"r²SCAN+rVV10": 5.1, "HSE06-D3(BJ)": 4.4, "rev-vdW-DF2": 5.9, "RPBE": 8.9, "ωB97M-V": 1.4}, "spread_in_decades": 4.5}, {"celsius": 200, "log10_per_second": {"r²SCAN+rVV10": 6.6, "HSE06-D3(BJ)": 6.0, "rev-vdW-DF2": 7.2, "RPBE": null, "ωB97M-V": 3.6}, "spread_in_decades": 3.6}, {"celsius": 300, "log10_per_second": {"r²SCAN+rVV10": 7.5, "HSE06-D3(BJ)": 7.1, "rev-vdW-DF2": 8.0, "RPBE": null, "ωB97M-V": 5.1}, "spread_in_decades": 2.9}, {"celsius": 400, "log10_per_second": {"r²SCAN+rVV10": 8.2, "HSE06-D3(BJ)": 7.8, "rev-vdW-DF2": 8.6, "RPBE": null, "ωB97M-V": 6.2}, "spread_in_decades": 2.4}]}, {"of": "Backwards from the path's end over the saddle. The molecule can desorb instead, so this doesn't rank gases by how readily they react.", "rates": [{"celsius": 100, "log10_per_second": {"r²SCAN+rVV10": 6.4, "HSE06-D3(BJ)": 6.1, "rev-vdW-DF2": 6.3, "RPBE": null, "ωB97M-V": 3.9}, "spread_in_decades": 2.5}, {"celsius": 200, "log10_per_second": {"r²SCAN+rVV10": 7.7, "HSE06-D3(BJ)": 7.4, "rev-vdW-DF2": 7.6, "RPBE": null, "ωB97M-V": 5.7}, "spread_in_decades": 2.0}, {"celsius": 300, "log10_per_second": {"r²SCAN+rVV10": 8.5, "HSE06-D3(BJ)": 8.3, "rev-vdW-DF2": 8.4, "RPBE": null, "ωB97M-V": 6.9}, "spread_in_decades": 1.6}, {"celsius": 400, "log10_per_second": {"r²SCAN+rVV10": 9.1, "HSE06-D3(BJ)": 8.9, "rev-vdW-DF2": 9.0, "RPBE": null, "ωB97M-V": 7.7}, "spread_in_decades": 1.4}]}]}, "notes": ["A separate search over sites and conformers found no product of this equation alone that lies more than 0.05 eV below this path's."], "states": {"about": "All of these are r²SCAN+rVV10's, unless a key names another method. An atom's number is its place in the cell, and a bonded neighbour is any atom within about 1.3 times the sum of the covalent radii, which at a saddle can be a mere contact. Energies count from the surface before the step, with any arriving gas far away. An imaginary wavenumber is from DFT's curvature along a direction that the optimiser's model gave, so its size is a lower limit. Stiff vibrations are the harmonic ones above 1300 cm⁻¹, of the atoms around the reacting bonds alone. Atoms' moments are Hirshfeld's. A slab's gap and edges are those of the whole thin slab at its k-points, surface states and underside included, so they aren't the material's own. Where a molecule has no bound empty level, its LUMO is a state of its box. The dipole is the whole cell's, and is positive where its positive end is on top.", "in_order": [{"state": "the surface before the step", "is": "a minimum", "lengths_Å": {"Mn112–C113": 2.4, "Mn112–C114": 2.42, "Mn112–C117": 2.33, "Mn112–C118": 2.29, "Mn112–C119": 2.32}, "bonded_neighbours_Å": {"Mn112": "O98 1.93, C118 2.29, C119 2.32, C117 2.33, C113 2.40, C114 2.42", "C113": "H120 1.08, C114 1.42, C119 1.42, Mn112 2.40", "C114": "C113 1.42, C117 1.42, C115 1.50, Mn112 2.42", "C117": "H126 1.08, C118 1.42, C114 1.42, Mn112 2.33", "C118": "H127 1.08, C119 1.42, C117 1.42, Mn112 2.29", "C119": "H128 1.08, C118 1.42, C113 1.42, Mn112 2.32"}, "bader_charges_e": {"Mn112": 1.37, "C113": -0.15, "C114": -0.11, "C117": -0.18, "C118": -0.18, "C119": -0.18}, "moments_muB": {"cell": 5.0, "Mn112": 4.51}, "gap_eV": {"r²SCAN+rVV10": 2.3, "HSE06-D3(BJ)": 3.66}, "band_edges_from_the_vacuum_eV": {"r²SCAN+rVV10": {"highest_filled": -4.6, "lowest_empty": -2.29}, "HSE06-D3(BJ)": {"highest_filled": -5.31, "lowest_empty": -1.65}}, "dipole_e_Å": 0.0}, {"state": "the arriving gas", "is": "a molecule of H₂O", "lengths_Å": {"O129–H130": 0.96}, "stiff_vibrations_per_cm": [1642, 3811, 3913], "bonded_neighbours_Å": {"O129": "H130 0.96, H131 0.96", "H130": "O129 0.96"}, "bader_charges_e": {"O129": -1.13, "H130": 0.57}, "homo_lumo_gap_eV": {"r²SCAN+rVV10": 7.22, "HSE06-D3(BJ)": 7.97}}, {"state": "the adsorbed complex", "is": "a minimum off the path, the lowest that was found with the gas whole, which may lie at another site", "energy_eV": -0.79, "lengths_Å": {"O129–H130": 0.96, "O129–Mn112": 2.2, "H131–O105": 1.76}, "bonded_neighbours_Å": {"O105": "H109 0.99, Si82 1.63", "Mn112": "O98 2.00, O129 2.20, C118 2.37, C117 2.39, C119 2.39, C113 2.43, C114 2.45", "O129": "H130 0.96, H131 0.98, Mn112 2.20", "H130": "O129 0.96", "H131": "O129 0.98"}, "bader_charges_e": {"O105": -1.47, "Mn112": 1.43, "O129": -1.23, "H130": 0.59, "H131": 0.64, "sum over the atoms from the gas": 0.01}, "moments_muB": {"cell": 5.0, "Mn112": 4.48}, "gap_eV": {"r²SCAN+rVV10": 2.48, "HSE06-D3(BJ)": 3.37}, "dipole_e_Å": 0.15}, {"state": "the path's start", "is": "a minimum", "energy_eV": -0.56, "lengths_Å": {"H130–C113": 2.94, "Mn112–O129": 2.43, "O129–H130": 0.96, "Mn112–C113": 2.51, "Mn112–C114": 2.45, "Mn112–C117": 2.32, "Mn112–C118": 2.33, "Mn112–C119": 2.45}, "other_bonds_since_the_reactants": "O105–Mn112 formed"}, {"state": "the saddle", "is": "a saddle", "energy_eV": -0.14, "lengths_Å": {"H130–C113": 1.36, "Mn112–O129": 2.08, "O129–H130": 1.3, "Mn112–C113": 3.07, "Mn112–C114": 2.62, "Mn112–C117": 2.32, "Mn112–C118": 2.73, "Mn112–C119": 3.18}, "angles_deg": {"O129–H130–C113": 164, "Mn112–C113–H130": 50, "H130–O129–Mn112": 88, "C113–Mn112–O129": 58, "C114–Mn112–O129": 80, "C117–Mn112–O129": 106, "C118–Mn112–O129": 93, "C119–Mn112–O129": 68}, "imaginary_wavenumber_per_cm": 986, "bonded_neighbours_Å": {"Mn112": "O98 1.90, O129 2.08, O105 2.16, C117 2.32", "C113": "H120 1.09, H130 1.36, C119 1.45, C114 1.45", "C114": "C117 1.40, C113 1.45, C115 1.50", "C117": "H126 1.08, C114 1.40, C118 1.44, Mn112 2.32", "C118": "H127 1.08, C119 1.38, C117 1.44", "C119": "H128 1.08, C118 1.38, C113 1.45", "O129": "H131 0.96, Mn112 2.08", "H130": "C113 1.36"}, "bader_charges_e": {"Mn112": 1.47, "C113": -0.2, "C114": -0.08, "C117": -0.21, "C118": -0.12, "C119": -0.06, "O129": -1.22, "H130": 0.42}, "moments_muB": {"cell": 5.0, "Mn112": 4.53, "O98": 0.12}, "gap_eV": {"r²SCAN+rVV10": 3.08, "HSE06-D3(BJ)": 4.36}, "dipole_e_Å": 0.33, "other_bonds_since_the_reactants": "O105–Mn112 formed"}, {"state": "the path's end", "is": "a minimum", "energy_eV": -0.7, "lengths_Å": {"H130–C113": 1.1, "Mn112–O129": 1.94, "O129–H130": 2.62, "Mn112–C113": 3.3, "Mn112–C114": 2.59, "Mn112–C117": 2.53, "Mn112–C118": 3.18, "Mn112–C119": 3.56}, "bonded_neighbours_Å": {"Mn112": "O98 1.90, O129 1.94, O105 2.21", "C113": "H130 1.10, H120 1.10, C119 1.49, C114 1.51", "C114": "C117 1.37, C115 1.50, C113 1.51", "C117": "H126 1.09, C114 1.37, C118 1.46", "C118": "H127 1.08, C119 1.35, C117 1.46", "C119": "H128 1.08, C118 1.35, C113 1.49", "O129": "H131 0.96, Mn112 1.94", "H130": "C113 1.10"}, "bader_charges_e": {"Mn112": 1.47, "C113": 0.0, "C114": -0.1, "C117": -0.13, "C118": -0.05, "C119": -0.05, "O129": -1.26, "H130": 0.05}, "moments_muB": {"cell": 5.0, "Mn112": 4.53, "O98": 0.11}, "gap_eV": {"r²SCAN+rVV10": 2.59, "HSE06-D3(BJ)": 3.99}, "dipole_e_Å": 0.74, "other_bonds_since_the_reactants": "O105–Mn112 formed"}, {"state": "the surface after the step", "is": "a minimum", "lengths_Å": {"Mn112–O129": 1.9}, "stiff_vibrations_per_cm": [3871], "bonded_neighbours_Å": {"Mn112": "O98 1.87, O129 1.90, O105 2.24", "O129": "H131 0.96, Mn112 1.90"}, "bader_charges_e": {"Mn112": 1.48, "O129": -1.27}, "moments_muB": {"cell": 5.0, "Mn112": 4.64}, "gap_eV": {"r²SCAN+rVV10": 3.63, "HSE06-D3(BJ)": 5.23}, "band_edges_from_the_vacuum_eV": {"r²SCAN+rVV10": {"highest_filled": -6.02, "lowest_empty": -2.39}, "HSE06-D3(BJ)": {"highest_filled": -7.1, "lowest_empty": -1.87}}, "dipole_e_Å": 0.21, "other_bonds_since_the_reactants": "O105–Mn112 formed"}, {"state": "the leaving gas", "is": "a molecule of C₇H₁₀", "lengths_Å": {"H130–C113": 1.1}, "bonded_neighbours_Å": {"C113": "H120 1.10, H130 1.10, C119 1.50, C114 1.50", "C114": "C117 1.35, C115 1.49, C113 1.50", "C117": "H126 1.08, C114 1.35, C118 1.46", "C118": "H127 1.08, C119 1.35, C117 1.46", "C119": "H128 1.08, C118 1.35, C113 1.50", "H130": "C113 1.10"}, "bader_charges_e": {"C113": 0.01, "C114": -0.04, "C117": -0.05, "C118": -0.04, "C119": -0.05, "H130": 0.02}, "homo_lumo_gap_eV": {"r²SCAN+rVV10": 3.97, "HSE06-D3(BJ)": 4.78}}]}, "structures": {"about": "Positions in Å of the reacting groups and the atoms that hold them, with the vacuum along +z. The slab is periodic in its plane, so two bonded atoms may be printed a cell apart. The minima and saddles are r²SCAN+rVV10's.", "the path's start": "O98 1.12 11.35 13.82; O105 1.28 14.70 14.24; Mn112 1.63 12.65 15.20; C113 1.21 12.90 17.66; C114 1.93 11.70 17.43; C115 1.49 10.30 17.77; C116 0.12 9.92 17.20; C117 3.17 12.05 16.84; C118 3.21 13.46 16.69; C119 2.00 13.99 17.21; H120 0.23 12.98 18.11; H121 2.24 9.60 17.40; H122 1.46 10.18 18.86; H123 0.13 9.98 16.11; H124 -0.66 10.58 17.58; H125 -0.16 8.90 17.48; H126 3.95 11.36 16.56; H127 4.05 14.03 16.31; H128 1.74 15.03 17.31; O129 -0.80 12.60 15.22; H130 -1.05 12.05 15.97; H131 -0.58 11.97 14.50", "the saddle": "O98 1.42 11.28 13.81; O105 1.21 14.73 14.22; Mn112 0.86 12.71 14.93; C113 -0.07 12.65 17.86; C114 0.97 11.76 17.38; C115 0.89 10.27 17.33; C116 -0.33 9.73 16.58; C117 2.03 12.56 16.93; C118 1.71 13.94 17.22; C119 0.48 13.99 17.82; H120 -0.83 12.34 18.57; H121 1.80 9.88 16.87; H122 0.87 9.89 18.35; H123 -0.29 10.00 15.52; H124 -1.26 10.11 17.00; H125 -0.36 8.64 16.63; H126 2.97 12.19 16.56; H127 2.38 14.78 17.03; H128 -0.04 14.88 18.14; O129 -1.14 12.85 15.46; H130 -0.79 12.75 16.71; H131 -1.63 12.03 15.27", "the path's end": "O98 1.28 11.30 13.82; O105 1.16 14.72 14.22; Mn112 0.55 12.70 14.86; C113 0.93 12.86 18.13; C114 1.59 11.97 17.11; C115 1.37 10.49 17.03; C116 -0.09 10.07 16.86; C117 2.52 12.71 16.44; C118 2.51 14.08 16.95; C119 1.59 14.19 17.92; H120 1.09 12.48 19.14; H121 1.97 10.09 16.20; H122 1.76 10.04 17.95; H123 -0.49 10.40 15.89; H124 -0.72 10.48 17.65; H125 -0.18 8.98 16.88; H126 3.21 12.33 15.69; H127 3.15 14.87 16.57; H128 1.33 15.08 18.48; O129 -1.11 13.38 15.60; H130 -0.16 12.93 17.99; H131 -1.73 12.76 16.00"}, "run_times": ["search for the lowest product with the learned potential PET-MAD and D3(BJ), 2 runs (131 to 145 atoms): 640 to 734 s each on 16 vCPUs (AMD EPYC).", "first guesses at the step's saddles with the learned potential PET-MAD and D3(BJ), 2 runs (131 to 145 atoms): 543 to 567 s each on 16 vCPUs (AMD EPYC).", "relaxations with a learned potential, and not DFT, 3 runs (114 to 131 atoms): 26 to 64 s each on one shared H100.", "checks of the proposed structures with the learned potential PET-MAD and D3(BJ), 3 runs (131 to 145 atoms): 136 to 433 s each on 8 vCPUs (AMD EPYC, Intel Xeon).", "r²SCAN+rVV10 relaxation in our DFT code, with the learned potential PET-MAD choosing the steps, 25 runs (112 to 131 atoms): 32 to 2,607 s each on 16 vCPUs (AMD EPYC, Intel Xeon).", "r²SCAN+rVV10 single point in our DFT code, with a search for lower electronic states, 28 runs (112 to 131 atoms): 43 to 441 s each on 16 vCPUs (AMD EPYC, Intel Xeon, Intel Xeon 6975P-C).", "r²SCAN+rVV10 relaxation of a molecule in our DFT code, with the learned potential PET-MAD choosing the steps (33 atoms): 905 s on 16 vCPUs (Intel Xeon).", "r²SCAN+rVV10 single point of a molecule in our DFT code, with a search for lower electronic states (33 atoms): 96 s on 16 vCPUs (AMD EPYC 9R45).", "search for the step's paths with the learned potential PET-MAD and D3(BJ) (131 atoms): 7,517 s on 16 vCPUs (AMD EPYC).", "searches for saddles and their ends with a learned potential, and not DFT, 3 runs (131 atoms): 17 to 683 s each on one shared H100.", "turning groups about their bonds, with no energies: 3 s on 4 vCPUs (AMD EPYC).", "r²SCAN+rVV10 relaxation of a molecule in our DFT code, with the learned potential PET-MAD choosing the steps, 3 runs (3 to 17 atoms): 12 to 127 s each on 8 vCPUs (AMD EPYC, Intel Xeon).", "r²SCAN+rVV10 single point of a molecule in our DFT code, with a search for lower electronic states, 3 runs (3 to 17 atoms): 15 to 209 s each on 8 vCPUs (AMD EPYC, Intel Xeon).", "r²SCAN+rVV10 search for saddles and their ends in our DFT code, with the learned potential PET-MAD choosing the steps (131 atoms): 7,293 s on 16 vCPUs (Intel Xeon).", "rev-vdW-DF2 single point of a molecule in our DFT code, with a search for lower electronic states, 2 runs (3 to 17 atoms): 11 to 38 s each on 8 vCPUs (AMD EPYC, AMD EPYC 9755).", "RPBE single point of a molecule in our DFT code, with a search for lower electronic states, 2 runs (3 to 17 atoms): 6 to 37 s each on 8 vCPUs (AMD EPYC, Intel Xeon).", "HSE06-D3(BJ) single point of a molecule in our DFT code, with a search for lower electronic states, 2 runs (3 to 17 atoms): 12 to 32 s each on 8 vCPUs (AMD EPYC).", "ωB97M-V single point of a molecule in our DFT code, with a search for lower electronic states, 2 runs (3 to 17 atoms): 34 to 292 s each on 8 vCPUs (AMD EPYC, Intel Xeon).", "rev-vdW-DF2 single point in our DFT code, with a search for lower electronic states (128 atoms): 194 s on 16 vCPUs (Intel Xeon).", "RPBE single point in our DFT code, with a search for lower electronic states (128 atoms): 96 s on 16 vCPUs (Intel Xeon).", "HSE06-D3(BJ) single point in our DFT code, with a search for lower electronic states (128 atoms): 17 s on one H100.", "ωB97M-V single point in our DFT code, with a search for lower electronic states (128 atoms): 49 s on one H100.", "rev-vdW-DF2 single points on 4 structures in our DFT code, with a search for lower electronic states (131 atoms): 367 s on 16 vCPUs (AMD EPYC).", "RPBE single points on 4 structures in our DFT code, with a search for lower electronic states (131 atoms): 383 s on 16 vCPUs (Intel Xeon).", "HSE06-D3(BJ) single points on 4 structures in our DFT code, with a search for lower electronic states (131 atoms): 72 s on one H100.", "ωB97M-V single points on 4 structures in our DFT code, with a search for lower electronic states (131 atoms): 168 s on one H100.", "r²SCAN+rVV10 force constants by finite differences in our DFT code, 5 runs (114 to 131 atoms): 511 to 3,840 s each on 16 vCPUs (AMD EPYC, Intel Xeon).", "r²SCAN+rVV10 force constants by finite differences in our DFT code, 2 runs (3 to 17 atoms): 35 to 897 s each on 8 vCPUs (AMD EPYC, Intel Xeon)."]}